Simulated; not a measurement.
{"formula": "KAl5S8", "space_group": "C2/m", "property": "elastic stiffness", "method": {"name": "r²SCAN, from the stresses under small strains with the atoms relaxed, at 0 K", "program": "dft", "known_error": "In our tests of r²SCAN on semiconductors and insulators without moments, the bulk modulus was typically 6% from the measured one (167 crystals), and the shear modulus 4%, mostly too high (57)."}, "notes": ["The remaining notes are on the crystal's structure and ground state.", "The gap in r²SCAN is typically 20 to 30% too narrow, by our tests."], "caution": "Some of these results are doubtful; see the notes after them.", "values": {"bulk_modulus_GPa": null, "shear_modulus_GPa": null, "young_modulus_GPa": null, "poisson_ratio": null, "elastically_stable": null, "elastic_constants_GPa": null, "density_g_per_cm3": 2.71}, "structure": {"cell": {"a": 17.749, "b": 3.538, "c": 8.719, "beta": 105.35}, "sites": [["K", "2a", 0, 0, 0], ["Al", "2d", 0, 0.5, 0.5], ["Al", "4i", 0.1524, 0, 0.4495], ["Al", "4i", 0.2069, 0, 0.8423], ["S", "4i", 0.0805, 0, 0.6415], ["S", "4i", 0.2611, 0, 0.3464], ["S", "4i", 0.3327, 0, 0.0173], ["S", "4i", 0.4209, 0, 0.687]], "relaxed_in": "r²SCAN", "starting_structure": "a calculated one, made by putting other elements into a structure from the Materials Project or the Crystallography Open Database and relaxing it with the learned potential PET-OMat"}, "ground_state": {"method": "r²SCAN", "program": "dft", "energy_above_hull_meV_per_atom": 43, "magnetic_order": "none"}, "notes_on_the_results": {"notes": ["Two cells with opposite strains lie on average 0.11 meV per atom lower than they would if their stress were linear in the strain, so the stresses give no reliable elastic constants. That happens where the structure is a shallow saddle at 0 K, so that a small strain of either sign tips its atoms off their places.", "A linear fit to the stresses all the same gives, in GPa, C₁₁ = 141, C₁₂ = 42.0, C₁₃ = 31.3, C₂₂ = 143, C₂₃ = 19.6, C₃₃ = 119, C₄₄ = 16.6, C₅₅ = 23.9, C₆₆ = −25.4, C₁₅ = 1.4, C₂₅ = 3.2, C₃₅ = 6.6, C₄₆ = −12.6 (atoms relaxed under strains of about 1%, x along a and y in the plane of a and b). By those the crystal would be mechanically unstable, but such a fit can't show that it is. These numbers may be far off, and don't count as results."]}, "run_times": {"this_property": ["r²SCAN relaxation in a fixed cell for the elastic constants, 9 runs (14 atoms, 80 k-points): from 4 s (3 steps) to 23 s (7 steps) on 16 vCPUs, summing to 2.1 min."]}}